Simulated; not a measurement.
{"formula": "Ba4Zr3TiO12", "space_group": "P4/mmm", "property": "point defect", "of": {"defect": "Zr vacancy", "site": ["Zr", "1c", 0.5, 0.5, 0]}, "method": {"name": "r²SCAN supercell at one k-point, searched from several starting structures in PBEsol, corrected for its size, and set against HSE06's band edges", "program": "VASP 6.6.1, with our DFT code for the band edges and the permittivity, and pydefect 0.10.1 for the correction", "known_error": "This sort of defect wasn't checked systematically, but donors' levels deeper than 0.1 eV were 0.4 eV from measured ones on average, and anion vacancies' 0.6 eV; formation energies were 0.5 eV off for Schottky and Frenkel pairs, nearly all in halides, and a like calculation of neutral oxygen vacancies was 0.8 eV off."}, "notes": ["At a charge of −2 or above, the vacancy's holes can bond the anions around it in many ways. So further starting structures brought those anions together, or moved one towards the empty site. The most promising new structures, if any, were also relaxed in r²SCAN, and count where it finds them clearly lower. A still lower one isn't ruled out.", "Only the nearest neighbours are listed, so longer bonds may be left out.", "The remaining notes are on the crystal's structure and ground state.", "The gap in r²SCAN is typically 20 to 30% too narrow, by our tests."], "caution": "Some of these results are doubtful; see the notes after them.", "values": {"stable_charges": null, "transition_levels": null, "formation_energy_with_fermi_level_at_valence_band_top_eV": null, "formation_energy_with_fermi_level_in_mid_gap_eV": null}, "structure": {"cell": {"a": 4.165, "c": 16.566}, "sites": [["Ba", "2g", 0, 0, 0.1278], ["Ba", "2g", 0, 0, 0.3831], ["Zr", "1c", 0.5, 0.5, 0], ["Zr", "2h", 0.5, 0.5, 0.2546], ["Ti", "1d", 0.5, 0.5, 0.5], ["O", "2e", 0, 0.5, 0.5], ["O", "2f", 0, 0.5, 0], ["O", "2h", 0.5, 0.5, 0.1276], ["O", "2h", 0.5, 0.5, 0.3836], ["O", "4i", 0, 0.5, 0.2544]], "relaxed_in": "r²SCAN", "starting_structure": "a calculated one from the Materials Project"}, "ground_state": {"method": "r²SCAN", "program": "our DFT code", "energy_above_hull_meV_per_atom": 12, "magnetic_order": "none"}, "notes_on_the_results": {"notes": ["By its imaginary polar vibration the perfect crystal would distort at 0 K, and these numbers are for the undistorted form.", "Charges from +2 to −4 were calculated, in a supercell of 100 atoms whose images lie 9.3 Å apart. There, at one mean-value k-point, away from Γ, VASP relaxed 52 defect structures with PBEsol, and then, with r²SCAN, the best at each charge that the defect held. A relaxation stops, often at its first step in the second functional, once it is predicted to gain under 4 meV more in the first or 8 meV in the second, and that gain is counted. One that runs out of steps may have up to 50 meV left. The size correction (after Kumagai and Oba) uses a static permittivity taken as 81 to over 200 by axis. In our DFT code's perturbation theory with r²SCAN a polar vibration is imaginary, at 324i cm⁻¹, so the crystal has no static permittivity of its own, and that vibration is taken as real and very soft. Of two sites it is on the one that is lowest at a charge of −4, by 0.78 eV in PBEsol. Its other charges were started only there, and on another site its levels may differ.", "In our DFT code's perturbation theory with r²SCAN a polar vibration at Γ is imaginary, at 324i cm⁻¹, so the crystal would distort, unless zero-point motion or heat holds it. The numbers below are for its undistorted form, and may include some of that distortion's gain. Any correction for the cell's size uses a stand-in for its permittivity. So they are printed only as calculated, and, whatever is said below, none counts as a value.", "The band edges are HSE06's, by our DFT code, 3.3 eV apart. Aligned by the mean electrostatic potential, HSE06's valence-band top lies 0.73 eV below r²SCAN's, and its conduction-band bottom 0.39 eV above r²SCAN's, whose gap is 2.20 eV with the supercell's settings. Unless it is said below, a deep level stays put while those edges move, so its depth changes by that edge's shift.", "The defect's levels aren't settled, since the perfect crystal itself gains by the distortion that the defect sets off.", "What follows is what came out all the same, and none of it is settled. Started from the distortion around one of the defect's states, the perfect supercell falls by 0.83 eV in PBEsol, and each state's energy may hold a gain of that kind. As the Fermi level rises through the gap, the defect's charge goes from +2 to +1, then 0, then −4. (+2/+1) lies 0.66 eV above the valence-band top and 2.67 eV below the conduction-band bottom. (+1/0) lies 1.14 eV above the valence-band top and 2.19 eV below the conduction-band bottom. (0/−4) lies 1.31 eV above the valence-band top and 2.02 eV below the conduction-band bottom. It takes more than one electron at once (negative U), and there the charge −1 lies 0.19 eV higher, −2 lies 0.74 eV higher and −3 lies 0.11 eV higher with its hole self-trapped (and its self-interaction taken out).", "At a charge of −4, its 6 nearest O (at first 2.08 to 2.11 Å away) move about 0.15 Å outwards. At a charge of 0, one O atom nearby moves 1.8 Å towards the site, and then has 2 O at 1.47 Å. At a charge of +1, with one unpaired electron and 84% of the atoms' spin on three O, one O atom nearby moves 1.7 Å towards the site, and then has 2 O at 1.37 Å. At a charge of +2, one O atom nearby moves 1.4 Å, and then has 1 O at 1.38 Å, while one other O atom moves 1.3 Å towards the site, and 4 atoms have between them formed 2 O–O bonds of 1.38 Å.", "At a charge of −2 it can rearrange, but the best such structure that was found misses being stable by 0.74 eV where it comes nearest: one O atom nearby moves 3.0 Å, into the empty site, and then has 1 O at 1.44 Å.", "Formation energy, not settled: 3.97 eV with the Fermi level in mid-gap (3.59 eV at the valence-band top and −2.68 eV at the conduction-band bottom), under the conditions of growth that favour the defect most, with a chemical potential, counted from the element at 0 K, of −9.82 eV for Zr, in equilibrium with O₂ gas at 1000 K and 1 bar, solid BaTiO₃ from the Materials Project, solid BaZrO₃ from the Materials Project and solid Ba₂TiO₄ from the Materials Project. Under the conditions that favour it least, it costs 8.61 eV more. Where the energy is below zero, the defect would form until it had moved the Fermi level. These energies put the crystal 12 meV per atom above its competing phases of other formulas, which is within the functional's error, so it is taken as level with them, which narrows the chemical potentials' range or fixes them.", "At a charge of 0 the defect can capture an electron from the conduction-band bottom, which frees 1.83 eV. Its luminescence isn't settled, since with the atoms held the charge of −1 didn't stay on the defect, so these numbers are only for information. The atoms then move, by 4.7 amu^½ Å in mass-weighted distance, and give 2.74 eV to phonons, which is more than that, so it gives off no light. Of that relaxation, 0.10 eV is the correction for the cell's size, mostly for the ions' polarisation beyond it. The motion and its forces are only those within the cell. By the forces that set off that motion, the phonons' mean energy is 24 meV, and so the Huang–Rhys factor is 113. The two states' parabolas cross 0.08 eV up, which is the classical barrier to capture without light. Any error in HSE06's gap passes into these energies. This capture is at the level (0/−1), 1.50 eV above the valence-band top and 1.83 eV below the conduction-band bottom. That isn't among the levels above, since the state at a charge of −1 misses being stable by 0.19 eV where it comes nearest. In that state, with one unpaired electron and 58% of the atoms' spin on one O, one O atom nearby moves 1.6 Å, and then has 1 O at 1.37 Å."]}, "run_times": {"this_property": ["Our DFT code, r²SCAN single point (20 atoms, 32 k-points): 8 s on 4 vCPUs (Intel Xeon 6975P-C).", "Our DFT code, HSE06 single point with band energies (20 atoms, 36 k-points, bands at 2 k-points): 88 s on 16 vCPUs (AMD EPYC).", "Our DFT code, r²SCAN single point with band energies (20 atoms, 98 k-points, bands at 4 k-points): 17 s on 4 vCPUs (Intel Xeon Platinum 8488C).", "Our DFT code, r²SCAN DFPT Γ-point phonons, permittivity and Born charges with their ground state (20 atoms, 50 k-points, further k-points of its own for the field's response): 34 s on 16 vCPUs (AMD EPYC).", "pydefect, finite-size charge corrections, 57 runs: 2 to 9 s each on 4 vCPUs, summing to 3.5 min.", "Its runs, timed or not, include those on the perfect crystal, and any on an element, but not those behind its hull of competing phases."]}}